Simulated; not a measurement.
{"material": "CrP₂ on AlN(10-10)", "family": "contacts to nitride semiconductors", "design": {"semiconductor": "AlN", "face": "(10-10)", "contact": "CrP2"}, "name": "CrP₂ on AlN(10-10)", "semiconductor": "AlN", "semiconductor_face": "(10-10)", "contact": "CrP2", "contact_structure": "relaxed from COD 2107004", "contact_space_group": "C2/m", "spin": "none, so any magnetic order is left out", "terminating_element": null, "segregated_element": null, "method": "Periodic cells of alternating semiconductor and contact, each with two interfaces and its own orientation of the contact, which takes the strain. The learned potential PET-MAD chose each cell's endings and arrangement. Our DFT code then relaxed all but the semiconductor's middle in r²SCAN (PAW, 480 eV). A barrier joins r²SCAN's Fermi level to the bulk's HSE06 band edges through the electrostatic potential in that middle, with spin–orbit coupling in the valence edge. It and the interface energy are means of the cell's two interfaces. The interface energy is against the bulk semiconductor and the strained contact, whose strain energy is the learned potential's, at the chemical potentials given, which are in the middle of any range that is left free, and against the pure element for any added atoms. That with no reservoir has each cell at the potentials that favour it least, of those that the two crystals allow. A relaxation has settled once its forces are under 0.12 eV/Å and the next step promises under 0.03 eV, or once they are under 0.35 eV/Å and two steps have gained under 0.03 eV.", "check_against_measurements": {"summary": "This method failed its comparison with measurements on such contacts. Against published electron barriers of 13 contacts on GaN and AlN, it was 1.16 eV off (root mean square), though studies of n-type and p-type layers differ by more than that among themselves. Within one study, the difference between two contacts was 1.00 eV off, which is worse than the 0.42 eV of predicting none. AlGaN₂, BN, most compounds and interface energies are unchecked. That comparison came before the search was made to favour stoichiometric faces, and a rerun of most of its cases was still worse than predicting none. The calculated gaps of GaN and AlN are 3.15 and 5.61 eV, against a measured 3.43 (Liu et al., MRS Proceedings) and 6.02 (Physical Review B 82, 075208, 2010). So these values are this method's, and aren't known to be a real contact's.", "properties": {}}, "notes": ["every interface is clean and at 0 K; the search lets the outer 3 to 4 Å of each crystal mix, which for a reactive metal can take up most or all of the contact, as that may be only 11 Å thick", "the search is short and can miss the lowest arrangement, and the barriers have no image lowering or band bending", "the k-mesh is shifted to leave out the zone's centre, so states at a band's very edge aren't sampled; a negative barrier means that the Fermi level lies in the band, and its size is rough", "VASP supplied the band edges' small steps from the k-mesh to the true extrema, and the spin–orbit shift", "in choosing the cells, any more or less N than a stoichiometric face has was priced at whichever end of the semiconductor's range of chemical potentials favours it least"], "electron_barrier_eV": 2.3, "hole_barrier_eV": 3.3, "hse06_band_gap_eV": 5.61, "interface_energy_J_per_m2": 2.59, "interface_energy_with_no_reservoir_J_per_m2": 2.64, "values_are": "means over the cells", "cells_without_a_result": 0, "barrier_standard_error_eV": 0.24, "barrier_standard_error_is": "from these cells' scatter", "chemical_potentials_against_the_elements_eV": {"Al": -1.63, "N": -1.63, "Cr": -0.66, "P": -0.33}, "cells": [{"contact_face": "(001)", "contact_strains_percent": [4.8, -3.6], "area_angstrom2": 61.8, "formula": "Al72Cr26N72P51", "electron_barrier_eV": 2.06, "hole_barrier_eV": 3.55, "interface_energy_J_per_m2": 2.6, "rough_electron_barriers_at_the_semiconductors_upper_and_lower_faces_from_the_field_in_its_middle_eV": [1.91, 2.22], "k_mesh": [4, 4, 1], "largest_force_eV_per_angstrom": 0.042, "relaxation_settled": true, "thickest_mixed_layer_angstrom": 0.0, "contact_atoms": 77, "contact_atoms_over_3.6_angstrom_from_the_semiconductors": 56, "structure_from_the_learned_potential": {"lattice_angstrom": [[3.106, 4.974, 0.0], [-9.318, 4.974, 0.0], [2.887, 0.287, 40.752]], "species": ["P", "P", "P", "P", "P", "P", "P", "P", "P", "P", "Cr", "Cr", "Cr", "Cr", "Cr", "P", "P", "P", "P", "P", "P", "N", "N", "Al", "Al", "Al", "N", "Al", "N", "Al", "N", "N", "N", "Al", "N", "Al", "Al", "N", "Al", "N", "Al", "Al", "N", "Al", "N", "N", "N", "N", "N", "Al", "Al", "Al", "Al", "Al", "N", "Al", "N", "Al", "N", "Al", "N", "Al", "N", "Al", "N", "Al", "N", "Al", "N", "Al", "N", "Al", "N", "Al", "N", "Al", "N", "Al", "N", "Al", "N", "Al", "N", "Al", "N", "Al", "N", "Al", "N", "Al", "N", "Al", "N", "Al", "N", "Al", "N", "Al", "N", "Al", "N", "Al", "N", "Al", "N", "Al", "N", "Al", "N", "Al", "N", "Al", "N", "Al", "N", "Al", "N", "Al", "N", "Al", "N", "Al", "N", "Al", "N", "Al", "N", "Al", "N", "Al", "N", "Al", "N", "Al", "Al", "Al", "Al", "N", "N", "N", "N", "N", "Al", "Al", "N", "Al", "Al", "N", "N", "Al", "Al", "N", "N", "Al", "N", "Al", "N", "N", "Al", "N", "N", "Al", "Al", "Al", "N", "P", "P", "P", "Cr", "P", "P", "P", "Cr", "Cr", "Cr", "Cr", "Cr", "P", "P", "P", "P", "P", "P", "P", "P", "P", "Cr", "Cr", "Cr", "Cr", "Cr", "P", "P", "P", "P", "P", "P", "P", "P", "P", "P", "Cr", "Cr", "Cr", "Cr", "Cr", "P", "P", "P", "P", "P", "P", "P", "P", "P", "P", "Cr", "Cr", "Cr", "Cr", "Cr"], "cartesian_positions_angstrom": [[-0.83, 7.039, -15.996], [-0.199, 4.042, -15.985], [0.378, 1.117, -15.92], [-4.611, 5.028, -15.912], [-5.211, 8.01, -15.83], [-1.794, 2.283, -15.607], [-2.443, 5.193, -15.566], [-3.034, 8.19, -15.533], [-6.81, 6.321, -15.449], [1.924, 4.241, -15.45], [-1.378, 3.876, -14.073], [-1.93, 6.788, -14.017], [-0.84, 0.986, -13.979], [-5.951, 4.865, -13.947], [-6.478, 7.921, -13.772], [-8.251, 4.794, -13.503], [0.051, 5.515, -13.383], [-4.117, 6.148, -13.213], [0.394, 2.734, -13.037], [-3.107, 2.854, -13.011], [-3.139, 8.025, -12.663], [0.07, 3.068, -11.277], [-3.125, 3.124, -11.28], [-6.205, 9.854, -11.258], [-6.209, 5.148, -11.24], [-3.152, 5.078, -11.219], [-6.233, 7.996, -11.251], [0.008, 4.962, -11.155], [-3.114, 8.154, -10.998], [-1.51, 2.474, -10.38], [1.579, 5.573, -10.351], [-1.566, 5.578, -10.337], [-7.796, 5.562, -10.336], [-7.73, 7.442, -10.323], [-4.671, 5.587, -10.253], [-4.733, 7.479, -10.268], [-1.534, 7.465, -10.262], [-1.55, 3.079, -8.596], [1.568, 4.976, -8.516], [1.55, 3.081, -8.544], [-7.772, 4.979, -8.508], [-1.562, 4.977, -8.505], [-4.642, 3.078, -8.51], [-4.667, 4.978, -8.471], [-4.674, 8.062, -8.498], [0.004, 5.565, -7.646], [-0.004, 0.604, -7.629], [-6.225, 5.571, -7.617], [-3.102, 5.57, -7.619], [0.0, 2.497, -7.634], [-3.089, 2.489, -7.622], [-3.112, 7.47, -7.607], [-6.224, 7.469, -7.603], [-3.104, 4.985, -5.813], [-3.1, 3.084, -5.844], [0.002, 4.986, -5.824], [-0.004, 3.088, -5.85], [-6.216, 4.985, -5.813], [-3.104, 8.061, -5.832], [0.0, 0.016, -5.819], [-6.216, 8.065, -5.83], [-4.659, 2.501, -4.931], [-1.553, 5.576, -4.931], [-1.553, 2.501, -4.931], [1.553, 5.576, -4.931], [-4.659, 7.475, -4.931], [-4.659, 5.576, -4.931], [1.553, 2.501, -4.931], [-7.765, 5.576, -4.931], [-1.553, 4.988, -3.138], [-1.553, 3.089, -3.138], [1.553, 4.988, -3.138], [1.553, 3.089, -3.138], [-4.659, 4.988, -3.138], [-4.659, 3.089, -3.138], [-7.765, 4.988, -3.138], [-4.659, 8.062, -3.138], [-3.106, 2.501, -2.242], [0.0, 5.576, -2.242], [0.0, 2.501, -2.242], [0.0, 0.602, -2.242], [-3.106, 7.475, -2.242], [-3.106, 5.576, -2.242], [-6.212, 7.475, -2.242], [-6.212, 5.576, -2.242], [0.0, 4.988, -0.448], [0.0, 3.089, -0.448], [0.0, 0.014, -0.448], [-6.212, 8.062, -0.448], [-3.106, 4.988, -0.448], [-3.106, 3.089, -0.448], [-6.212, 4.988, -0.448], [-3.106, 8.062, -0.448], [-1.553, 2.501, 0.448], [1.553, 5.576, 0.448], [1.553, 2.501, 0.448], [-7.765, 5.576, 0.448], [-4.659, 2.501, 0.448], [-1.553, 5.576, 0.448], [-4.659, 7.475, 0.448], [-4.659, 5.576, 0.448], [1.553, 4.988, 2.242], [1.553, 3.089, 2.242], [-7.765, 4.988, 2.242], [-4.659, 8.062, 2.242], [-1.553, 4.988, 2.242], [-1.553, 3.089, 2.242], [-4.659, 4.988, 2.242], [-4.659, 3.089, 2.242], [0.0, 2.501, 3.138], [0.0, 0.602, 3.138], [-6.212, 7.475, 3.138], [-6.212, 5.576, 3.138], [-3.106, 2.501, 3.138], [0.0, 5.576, 3.138], [-3.106, 7.475, 3.138], [-3.106, 5.576, 3.138], [0.0, 0.014, 4.931], [-6.212, 8.062, 4.931], [-6.212, 4.988, 4.931], [-3.106, 8.062, 4.931], [0.0, 4.988, 4.931], [0.0, 3.089, 4.931], [-3.106, 4.988, 4.931], [-3.106, 3.089, 4.931], [1.553, 2.498, 5.806], [-7.758, 5.575, 5.83], [-4.657, 7.469, 5.812], [-4.654, 5.57, 5.858], [-1.555, 2.503, 5.817], [1.549, 5.582, 5.828], [-4.658, 2.505, 5.822], [-1.56, 5.577, 5.847], [-7.75, 4.97, 7.594], [1.544, 4.985, 7.592], [-1.564, 4.984, 7.62], [-4.646, 4.987, 7.642], [1.551, 3.088, 7.614], [-4.651, 8.048, 7.627], [-4.656, 3.092, 7.648], [-1.562, 3.086, 7.644], [0.014, 0.586, 8.466], [-6.217, 7.455, 8.475], [0.009, 2.475, 8.48], [-0.021, 5.576, 8.514], [-3.106, 7.477, 8.518], [-3.113, 2.499, 8.522], [-6.208, 5.564, 8.548], [-3.091, 5.574, 8.613], [-6.25, 9.916, 10.211], [0.025, 4.924, 10.254], [-6.238, 8.022, 10.281], [0.01, 3.052, 10.306], [-6.215, 5.017, 10.327], [-3.103, 8.102, 10.33], [-3.057, 4.992, 10.398], [-3.111, 3.118, 10.392], [1.548, 5.541, 11.017], [-1.535, 2.4, 11.117], [-7.809, 5.534, 11.212], [-4.645, 5.688, 11.23], [-4.685, 7.665, 11.221], [-4.683, 2.56, 11.258], [-7.761, 7.49, 11.263], [-1.466, 5.58, 11.342], [-8.468, 4.78, 12.725], [-4.53, 5.95, 12.915], [-0.69, 5.414, 12.938], [1.592, 5.188, 13.062], [-5.238, 3.224, 13.445], [-1.175, 2.42, 13.444], [-7.378, 7.825, 13.624], [-4.571, 7.888, 14.224], [-0.499, 6.911, 14.6], [-8.637, 5.976, 14.597], [-0.024, 3.98, 14.623], [-4.27, 4.934, 14.728], [-2.248, 3.695, 15.248], [-6.574, 4.81, 15.234], [-2.742, 6.602, 15.278], [1.64, 5.511, 15.385], [-0.002, 2.398, 16.413], [-0.755, 5.39, 16.406], [-5.19, 6.497, 16.278], [-4.467, 3.38, 16.493], [-5.756, 9.284, 16.317], [-2.408, 2.116, 17.075], [-3.042, 5.104, 17.131], [-7.412, 6.053, 17.088], [-3.651, 8.066, 17.035], [1.289, 4.135, 17.14], [-7.009, 7.705, 18.656], [1.682, 5.732, 18.713], [-2.674, 6.718, 18.699], [-2.046, 3.74, 18.702], [-6.406, 4.725, 18.671], [-0.524, 6.928, 19.092], [-4.267, 4.928, 19.098], [-8.597, 5.923, 19.074], [-4.866, 7.908, 19.079], [0.09, 3.941, 19.099], [1.089, 2.572, 20.69], [0.453, 5.569, 20.705], [-3.882, 6.555, 20.709], [-3.269, 3.569, 20.711], [-7.604, 4.559, 20.698], [-1.19, 2.277, 21.373], [-1.828, 5.274, 21.384], [-6.145, 6.238, 21.396], [-5.536, 3.272, 21.418], [2.545, 4.261, 21.36], [0.214, 4.009, 22.501], [-3.524, 2.022, 22.532], [-4.738, 7.989, 22.536], [-4.132, 5.012, 22.567], [-8.469, 5.992, 22.502], [-2.079, 3.715, 23.184], [-2.701, 6.71, 23.235], [-7.023, 7.694, 23.154], [-6.389, 4.697, 23.255], [1.666, 5.698, 23.158]]}, "structure_relaxed_in_r2scan": {"lattice_angstrom": [[3.106, 4.974, 0.0], [-9.318, 4.974, 0.0], [2.734, 0.354, 40.774]], "species": ["P", "P", "P", "P", "P", "P", "P", "P", "P", "P", "Cr", "Cr", "Cr", "Cr", "Cr", "P", "P", "P", "P", "P", "P", "N", "N", "Al", "Al", "Al", "N", "Al", "N", "Al", "N", "N", "N", "Al", "N", "Al", "Al", "N", "Al", "N", "Al", "Al", "N", "Al", "N", "N", "N", "N", "N", "Al", "Al", "Al", "Al", "Al", "N", "Al", "N", "Al", "N", "Al", "N", "Al", "N", "Al", "N", "Al", "N", "Al", "N", "Al", "N", "Al", "N", "Al", "N", "Al", "N", "Al", "N", "Al", "N", "Al", "N", "Al", "N", "Al", "N", "Al", "N", "Al", "N", "Al", "N", "Al", "N", "Al", "N", "Al", "N", "Al", "N", "Al", "N", "Al", "N", "Al", "N", "Al", "N", "Al", "N", "Al", "N", "Al", "N", "Al", "N", "Al", "N", "Al", "N", "Al", "N", "Al", "N", "Al", "N", "Al", "N", "Al", "N", "Al", "N", "Al", "Al", "Al", "Al", "N", "N", "N", "N", "N", "Al", "Al", "N", "Al", "Al", "N", "N", "Al", "Al", "N", "N", "Al", "N", "Al", "N", "N", "Al", "N", "N", "Al", "Al", "Al", "N", "P", "P", "P", "Cr", "P", "P", "P", "Cr", "Cr", "Cr", "Cr", "Cr", "P", "P", "P", "P", "P", "P", "P", "P", "P", "Cr", "Cr", "Cr", "Cr", "Cr", "P", "P", "P", "P", "P", "P", "P", "P", "P", "P", "Cr", "Cr", "Cr", "Cr", "Cr", "P", "P", "P", "P", "P", "P", "P", "P", "P", "P", "Cr", "Cr", "Cr", "Cr", "Cr"], "cartesian_positions_angstrom": [[-0.798, 7.069, -16.01], [-0.196, 4.072, -16.007], [0.395, 1.121, -15.925], [-4.597, 5.033, -15.916], [-5.216, 8.032, -15.839], [-1.754, 2.3, -15.642], [-2.415, 5.214, -15.618], [-3.012, 8.201, -15.548], [-6.785, 6.333, -15.457], [1.942, 4.272, -15.494], [-1.377, 3.895, -14.061], [-1.917, 6.799, -14.029], [-0.824, 1.014, -13.979], [-5.931, 4.854, -13.938], [-6.515, 7.968, -13.824], [-8.247, 4.8, -13.504], [0.052, 5.539, -13.441], [-4.087, 6.135, -13.225], [0.433, 2.764, -13.094], [-3.165, 2.912, -13.068], [-3.197, 7.992, -12.671], [0.063, 3.087, -11.274], [-3.135, 3.146, -11.282], [-6.184, 9.852, -11.239], [-6.205, 5.171, -11.253], [-3.146, 5.089, -11.238], [-6.221, 8.012, -11.151], [0.009, 4.978, -11.191], [-3.118, 8.171, -10.991], [-1.521, 2.485, -10.419], [1.572, 5.583, -10.35], [-1.558, 5.597, -10.335], [-7.788, 5.583, -10.305], [-7.739, 7.455, -10.32], [-4.656, 5.602, -10.243], [-4.719, 7.487, -10.252], [-1.536, 7.485, -10.287], [-1.552, 3.087, -8.598], [1.564, 4.988, -8.538], [1.541, 3.095, -8.517], [-7.767, 4.991, -8.517], [-1.559, 4.988, -8.532], [-4.642, 3.088, -8.505], [-4.664, 4.989, -8.488], [-4.663, 8.073, -8.464], [0.002, 5.574, -7.642], [-0.008, 0.609, -7.623], [-6.219, 5.58, -7.607], [-3.096, 5.573, -7.614], [-0.008, 2.504, -7.642], [-3.088, 2.498, -7.637], [-3.103, 7.474, -7.611], [-6.225, 7.48, -7.609], [-3.103, 4.985, -5.825], [-3.1, 3.084, -5.837], [0.001, 4.989, -5.838], [-0.006, 3.089, -5.839], [-6.215, 4.987, -5.823], [-3.102, 8.062, -5.819], [-0.001, 0.018, -5.831], [-6.216, 8.067, -5.817], [-4.659, 2.501, -4.931], [-1.553, 5.576, -4.931], [-1.553, 2.501, -4.931], [1.553, 5.576, -4.931], [-4.659, 7.475, -4.931], [-4.659, 5.576, -4.931], [1.553, 2.501, -4.931], [-7.765, 5.576, -4.931], [-1.553, 4.988, -3.138], [-1.553, 3.089, -3.138], [1.553, 4.988, -3.138], [1.553, 3.089, -3.138], [-4.659, 4.988, -3.138], [-4.659, 3.089, -3.138], [-7.765, 4.988, -3.138], [-4.659, 8.062, -3.138], [-3.106, 2.501, -2.242], [0.0, 5.576, -2.242], [0.0, 2.501, -2.242], [0.0, 0.602, -2.242], [-3.106, 7.475, -2.242], [-3.106, 5.576, -2.242], [-6.212, 7.475, -2.242], [-6.212, 5.576, -2.242], [0.0, 4.988, -0.448], [0.0, 3.089, -0.448], [0.0, 0.014, -0.448], [-6.212, 8.062, -0.448], [-3.106, 4.988, -0.448], [-3.106, 3.089, -0.448], [-6.212, 4.988, -0.448], [-3.106, 8.062, -0.448], [-1.553, 2.501, 0.448], [1.553, 5.576, 0.448], [1.553, 2.501, 0.448], [-7.765, 5.576, 0.448], [-4.659, 2.501, 0.448], [-1.553, 5.576, 0.448], [-4.659, 7.475, 0.448], [-4.659, 5.576, 0.448], [1.553, 4.988, 2.242], [1.553, 3.089, 2.242], [-7.765, 4.988, 2.242], [-4.659, 8.062, 2.242], [-1.553, 4.988, 2.242], [-1.553, 3.089, 2.242], [-4.659, 4.988, 2.242], [-4.659, 3.089, 2.242], [0.0, 2.501, 3.138], [0.0, 0.602, 3.138], [-6.212, 7.475, 3.138], [-6.212, 5.576, 3.138], [-3.106, 2.501, 3.138], [0.0, 5.576, 3.138], [-3.106, 7.475, 3.138], [-3.106, 5.576, 3.138], [0.0, 0.014, 4.931], [-6.212, 8.062, 4.931], [-6.212, 4.988, 4.931], [-3.106, 8.062, 4.931], [0.0, 4.988, 4.931], [0.0, 3.089, 4.931], [-3.106, 4.988, 4.931], [-3.106, 3.089, 4.931], [1.554, 2.498, 5.822], [-7.758, 5.574, 5.821], [-4.656, 7.47, 5.825], [-4.654, 5.57, 5.844], [-1.555, 2.503, 5.833], [1.551, 5.58, 5.818], [-4.658, 2.505, 5.836], [-1.558, 5.576, 5.832], [-7.746, 4.974, 7.607], [1.551, 4.988, 7.604], [-1.557, 4.986, 7.624], [-4.642, 4.991, 7.648], [1.557, 3.088, 7.61], [-4.649, 8.05, 7.618], [-4.655, 3.094, 7.637], [-1.557, 3.086, 7.638], [0.018, 0.593, 8.459], [-6.21, 7.461, 8.503], [0.016, 2.484, 8.51], [-0.013, 5.58, 8.496], [-3.105, 7.482, 8.535], [-3.112, 2.505, 8.542], [-6.203, 5.568, 8.535], [-3.084, 5.578, 8.581], [-6.246, 9.928, 10.233], [0.039, 4.946, 10.267], [-6.23, 8.036, 10.278], [0.019, 3.072, 10.306], [-6.205, 5.01, 10.338], [-3.105, 8.101, 10.315], [-3.046, 4.998, 10.391], [-3.118, 3.129, 10.364], [1.56, 5.576, 11.004], [-1.54, 2.433, 11.141], [-7.8, 5.543, 11.183], [-4.633, 5.695, 11.185], [-4.684, 7.669, 11.259], [-4.68, 2.574, 11.279], [-7.753, 7.486, 11.289], [-1.45, 5.598, 11.298], [-8.462, 4.787, 12.71], [-4.401, 5.908, 12.882], [-0.658, 5.435, 12.92], [1.61, 5.115, 13.077], [-5.289, 3.238, 13.442], [-1.298, 2.457, 13.439], [-7.311, 7.798, 13.652], [-4.589, 7.846, 14.093], [-0.559, 6.936, 14.561], [-8.613, 5.92, 14.593], [-0.035, 4.004, 14.62], [-4.278, 4.924, 14.714], [-2.299, 3.713, 15.218], [-6.618, 4.799, 15.232], [-2.791, 6.627, 15.303], [1.648, 5.528, 15.391], [-0.03, 2.417, 16.414], [-0.826, 5.464, 16.355], [-5.275, 6.576, 16.172], [-4.508, 3.436, 16.524], [-5.816, 9.414, 16.498], [-2.447, 2.15, 17.046], [-3.094, 5.146, 17.145], [-7.456, 6.101, 17.111], [-3.755, 8.132, 16.996], [1.255, 4.173, 17.15], [-7.086, 7.748, 18.689], [1.605, 5.775, 18.719], [-2.766, 6.775, 18.696], [-2.105, 3.786, 18.702], [-6.492, 4.787, 18.69], [-0.599, 6.98, 19.052], [-4.342, 4.971, 19.07], [-8.664, 5.974, 19.072], [-4.932, 7.954, 19.075], [0.023, 3.987, 19.08], [0.996, 2.628, 20.702], [0.354, 5.63, 20.691], [-3.96, 6.606, 20.707], [-3.352, 3.617, 20.697], [-7.689, 4.61, 20.718], [-1.311, 2.345, 21.344], [-1.944, 5.328, 21.345], [-6.252, 6.306, 21.394], [-5.643, 3.323, 21.401], [2.426, 4.333, 21.354], [0.104, 4.091, 22.507], [-3.634, 2.096, 22.535], [-4.832, 8.04, 22.566], [-4.236, 5.084, 22.583], [-8.575, 6.06, 22.502], [-2.204, 3.795, 23.194], [-2.837, 6.783, 23.246], [-7.129, 7.759, 23.159], [-6.517, 4.78, 23.248], [1.542, 5.78, 23.162]]}}, {"contact_face": "(001)", "contact_strains_percent": [5.9, -4.6], "area_angstrom2": 61.8, "formula": "Al72Cr20N72P41", "electron_barrier_eV": 2.55, "hole_barrier_eV": 3.06, "interface_energy_J_per_m2": 2.59, "rough_electron_barriers_at_the_semiconductors_upper_and_lower_faces_from_the_field_in_its_middle_eV": [2.84, 2.26], "k_mesh": [4, 4, 1], "largest_force_eV_per_angstrom": 0.097, "relaxation_settled": true, "thickest_mixed_layer_angstrom": 0.0, "contact_atoms": 61, "contact_atoms_over_3.6_angstrom_from_the_semiconductors": 39, "structure_from_the_learned_potential": {"lattice_angstrom": [[6.212, 0.0, 0.0], [0.0, 9.947, 0.0], [0.033, -4.042, 37.592]], "species": ["P", "P", "P", "P", "P", "P", "P", "P", "P", "P", "Cr", "Cr", "Cr", "Cr", "Cr", "P", "P", "P", "P", "P", "P", "Al", "N", "Al", "Al", "N", "N", "Al", "N", "Al", "N", "N", "N", "Al", "N", "Al", "Al", "N", "Al", "Al", "Al", "N", "N", "Al", "N", "N", "N", "N", "N", "Al", "Al", "Al", "Al", "Al", "N", "Al", "N", "Al", "N", "Al", "N", "Al", "N", "Al", "N", "Al", "N", "Al", "N", "Al", "N", "Al", "N", "Al", "N", "Al", "N", "Al", "N", "Al", "N", "Al", "N", "Al", "N", "Al", "N", "Al", "N", "Al", "N", "Al", "N", "Al", "N", "Al", "N", "Al", "N", "Al", "N", "Al", "N", "Al", "N", "Al", "N", "Al", "N", "Al", "N", "Al", "N", "Al", "N", "Al", "N", "Al", "N", "Al", "N", "Al", "N", "Al", "N", "Al", "N", "Al", "N", "Al", "N", "Al", "N", "Al", "Al", "Al", "Al", "N", "N", "N", "N", "Al", "Al", "N", "N", "Al", "N", "Al", "N", "N", "Al", "N", "Al", "Al", "N", "N", "Al", "Al", "N", "Al", "N", "N", "Al", "Al", "N", "P", "P", "P", "P", "Cr", "Cr", "P", "Cr", "Cr", "Cr", "P", "P", "P", "P", "P", "P", "P", "P", "P", "P", "Cr", "Cr", "Cr", "Cr", "Cr", "P", "P", "P", "P", "P", "P", "P", "P", "P", "P", "Cr", "Cr", "Cr", "Cr", "Cr"], "cartesian_positions_angstrom": [[4.157, 7.802, -16.738], [2.336, 3.158, -16.035], [6.096, 5.195, -16.012], [4.699, 0.938, -15.931], [0.836, 8.988, -15.867], [6.03, 2.67, -15.705], [3.668, 4.859, -15.606], [2.318, 0.635, -15.542], [1.355, 6.792, -15.45], [4.261, 7.99, -14.594], [1.442, 2.259, -14.129], [5.361, 4.185, -14.063], [3.847, 0.192, -13.852], [2.926, 6.146, -13.867], [0.268, 8.111, -13.653], [1.462, 4.493, -13.588], [6.134, 0.564, -13.393], [5.167, 6.263, -13.294], [3.486, 2.433, -12.96], [2.609, 8.292, -12.908], [6.106, 2.67, -12.62], [3.048, 5.022, -11.397], [3.202, 3.049, -11.284], [6.152, 5.034, -11.239], [3.184, 0.105, -11.232], [6.192, 8.064, -11.214], [3.022, 8.145, -11.194], [0.017, 9.888, -11.126], [0.029, 3.099, -11.011], [4.635, 7.466, -10.384], [1.524, 5.552, -10.374], [4.578, 5.556, -10.361], [1.602, 0.621, -10.344], [1.484, 7.454, -10.325], [4.695, 0.613, -10.263], [1.642, 2.478, -10.274], [4.663, 2.475, -10.192], [4.64, 8.036, -8.565], [1.549, 4.988, -8.53], [4.633, 5.003, -8.521], [1.571, 9.944, -8.513], [1.542, 8.049, -8.541], [1.586, 3.087, -8.525], [4.664, 9.927, -8.48], [4.656, 3.104, -8.478], [6.202, 5.568, -7.65], [0.015, 0.598, -7.631], [3.087, 5.576, -7.632], [3.112, 0.596, -7.619], [6.198, 7.467, -7.634], [3.094, 7.468, -7.628], [0.017, 2.498, -7.607], [3.113, 2.494, -7.581], [3.106, 0.007, -5.814], [3.105, 8.059, -5.841], [3.104, 4.992, -5.821], [3.105, 3.093, -5.821], [6.216, 0.01, -5.82], [6.208, 8.058, -5.846], [6.211, 4.991, -5.828], [6.216, 3.09, -5.836], [1.553, 7.475, -4.931], [1.553, 5.576, -4.931], [1.553, 2.501, -4.931], [1.553, 0.602, -4.931], [4.659, 7.475, -4.931], [4.659, 5.576, -4.931], [4.659, 2.501, -4.931], [4.659, 0.602, -4.931], [4.659, 0.014, -3.138], [4.659, 8.062, -3.138], [4.659, 4.988, -3.138], [4.659, 3.089, -3.138], [1.553, 0.014, -3.138], [1.553, 8.062, -3.138], [1.553, 4.988, -3.138], [1.553, 3.089, -3.138], [3.106, 7.475, -2.242], [3.106, 5.576, -2.242], [3.106, 2.501, -2.242], [3.106, 0.602, -2.242], [6.212, 7.475, -2.242], [6.212, 5.576, -2.242], [6.212, 2.501, -2.242], [6.212, 0.602, -2.242], [6.212, 0.014, -0.448], [6.212, 8.062, -0.448], [6.212, 4.988, -0.448], [6.212, 3.089, -0.448], [3.106, 0.014, -0.448], [3.106, 8.062, -0.448], [3.106, 4.988, -0.448], [3.106, 3.089, -0.448], [4.659, 7.475, 0.448], [4.659, 5.576, 0.448], [4.659, 2.501, 0.448], [4.659, 0.602, 0.448], [1.553, 7.475, 0.448], [1.553, 5.576, 0.448], [1.553, 2.501, 0.448], [1.553, 0.602, 0.448], [1.553, 0.014, 2.242], [1.553, 8.062, 2.242], [1.553, 4.988, 2.242], [1.553, 3.089, 2.242], [4.659, 0.014, 2.242], [4.659, 8.062, 2.242], [4.659, 4.988, 2.242], [4.659, 3.089, 2.242], [6.212, 7.475, 3.138], [6.212, 5.576, 3.138], [6.212, 2.501, 3.138], [6.212, 0.602, 3.138], [3.106, 7.475, 3.138], [3.106, 5.576, 3.138], [3.106, 2.501, 3.138], [3.106, 0.602, 3.138], [3.106, 0.014, 4.931], [3.106, 8.062, 4.931], [3.106, 4.988, 4.931], [3.106, 3.089, 4.931], [6.212, 0.014, 4.931], [6.212, 8.062, 4.931], [6.212, 4.988, 4.931], [6.212, 3.089, 4.931], [1.554, 7.472, 5.815], [1.55, 5.573, 5.842], [1.551, 2.502, 5.824], [1.554, 0.604, 5.834], [4.658, 7.47, 5.816], [4.659, 5.573, 5.843], [4.659, 2.505, 5.823], [4.661, 0.606, 5.827], [4.674, 9.962, 7.604], [1.563, 9.964, 7.62], [1.543, 4.98, 7.633], [4.655, 4.988, 7.638], [1.56, 8.063, 7.61], [4.662, 8.058, 7.614], [4.653, 3.093, 7.629], [1.545, 3.085, 7.632], [0.011, 7.455, 8.472], [3.104, 7.466, 8.487], [0.007, 0.613, 8.52], [3.13, 0.604, 8.517], [3.103, 2.497, 8.502], [3.091, 5.57, 8.54], [6.2, 2.509, 8.518], [6.209, 5.559, 8.573], [0.016, 8.076, 10.247], [6.179, 9.956, 10.297], [3.115, 8.088, 10.291], [3.22, 9.961, 10.294], [3.105, 4.984, 10.336], [3.078, 3.086, 10.32], [6.18, 3.1, 10.356], [6.155, 4.998, 10.404], [4.664, 7.442, 11.066], [1.601, 0.581, 11.096], [1.551, 7.564, 11.181], [1.556, 5.636, 11.245], [4.592, 5.622, 11.218], [1.535, 2.496, 11.176], [4.615, 2.453, 11.259], [4.708, 0.592, 11.276], [1.745, 0.197, 12.768], [1.801, 5.781, 13.003], [5.632, 7.749, 13.218], [4.29, 3.754, 13.348], [5.465, 10.059, 13.59], [4.152, 6.078, 13.584], [0.47, 1.994, 13.455], [0.322, 4.123, 13.895], [1.567, 8.105, 13.709], [2.75, 2.147, 13.865], [3.77, 8.466, 14.309], [4.438, 1.399, 15.285], [5.71, 5.658, 15.356], [2.019, 3.671, 15.402], [0.556, 9.509, 15.398], [3.312, 5.419, 15.707], [1.017, 7.238, 15.752], [2.057, 1.137, 15.804], [3.975, 8.437, 16.469], [5.752, 3.15, 15.816], [4.932, 4.712, 17.395], [1.254, 2.688, 17.412], [6.155, 8.63, 17.48], [2.503, 6.745, 17.449], [3.692, 0.628, 17.448], [3.523, 2.968, 17.985], [6.005, 0.965, 18.061], [4.838, 6.913, 18.178], [1.048, 4.993, 18.056], [2.233, 8.974, 18.176], [3.282, 5.298, 19.216], [5.916, 3.241, 19.192], [4.602, 9.243, 19.367], [0.865, 7.224, 19.355], [2.131, 1.326, 19.315], [1.97, 3.591, 19.932], [4.462, 1.629, 19.912], [3.162, 7.5, 19.984], [5.622, 5.463, 19.956], [0.667, 9.551, 19.952]]}, "structure_relaxed_in_r2scan": {"lattice_angstrom": [[6.212, 0.0, 0.0], [0.0, 9.947, 0.0], [-0.025, -4.14, 37.671]], "species": ["P", "P", "P", "P", "P", "P", "P", "P", "P", "P", "Cr", "Cr", "Cr", "Cr", "Cr", "P", "P", "P", "P", "P", "P", "Al", "N", "Al", "Al", "N", "N", "Al", "N", "Al", "N", "N", "N", "Al", "N", "Al", "Al", "N", "Al", "Al", "Al", "N", "N", "Al", "N", "N", "N", "N", "N", "Al", "Al", "Al", "Al", "Al", "N", "Al", "N", "Al", "N", "Al", "N", "Al", "N", "Al", "N", "Al", "N", "Al", "N", "Al", "N", "Al", "N", "Al", "N", "Al", "N", "Al", "N", "Al", "N", "Al", "N", "Al", "N", "Al", "N", "Al", "N", "Al", "N", "Al", "N", "Al", "N", "Al", "N", "Al", "N", "Al", "N", "Al", "N", "Al", "N", "Al", "N", "Al", "N", "Al", "N", "Al", "N", "Al", "N", "Al", "N", "Al", "N", "Al", "N", "Al", "N", "Al", "N", "Al", "N", "Al", "N", "Al", "N", "Al", "N", "Al", "Al", "Al", "Al", "N", "N", "N", "N", "Al", "Al", "N", "N", "Al", "N", "Al", "N", "N", "Al", "N", "Al", "Al", "N", "N", "Al", "Al", "N", "Al", "N", "N", "Al", "Al", "N", "P", "P", "P", "P", "Cr", "Cr", "P", "Cr", "Cr", "Cr", "P", "P", "P", "P", "P", "P", "P", "P", "P", "P", "Cr", "Cr", "Cr", "Cr", "Cr", "P", "P", "P", "P", "P", "P", "P", "P", "P", "P", "Cr", "Cr", "Cr", "Cr", "Cr"], "cartesian_positions_angstrom": [[4.173, 7.833, -16.762], [2.362, 3.196, -16.094], [6.144, 5.212, -16.061], [4.664, 0.944, -15.926], [0.819, 9.003, -15.89], [6.021, 2.688, -15.761], [3.731, 4.87, -15.637], [2.316, 0.655, -15.603], [1.39, 6.839, -15.488], [4.247, 8.029, -14.602], [1.445, 2.286, -14.186], [5.403, 4.191, -14.074], [3.749, 0.219, -13.853], [2.938, 6.16, -13.889], [0.342, 8.113, -13.639], [1.497, 4.502, -13.665], [6.05, 0.582, -13.41], [5.228, 6.282, -13.411], [3.394, 2.362, -12.97], [2.679, 8.229, -12.862], [6.182, 2.635, -12.642], [3.068, 5.029, -11.4], [3.183, 3.056, -11.268], [6.164, 5.04, -11.288], [3.171, 0.122, -11.246], [6.196, 8.084, -11.173], [3.036, 8.16, -11.126], [0.014, 9.91, -11.141], [0.028, 3.102, -11.02], [4.645, 7.476, -10.379], [1.528, 5.56, -10.373], [4.602, 5.568, -10.363], [1.592, 0.633, -10.327], [1.486, 7.461, -10.318], [4.688, 0.625, -10.254], [1.635, 2.486, -10.282], [4.659, 2.484, -10.219], [4.642, 8.044, -8.542], [1.548, 4.996, -8.552], [4.638, 5.009, -8.545], [1.569, 9.95, -8.528], [1.542, 8.054, -8.518], [1.582, 3.096, -8.517], [4.662, 9.936, -8.496], [4.656, 3.109, -8.484], [6.203, 5.572, -7.645], [0.014, 0.602, -7.625], [3.091, 5.577, -7.634], [3.11, 0.601, -7.613], [6.198, 7.471, -7.633], [3.096, 7.471, -7.63], [0.014, 2.502, -7.618], [3.113, 2.5, -7.593], [3.105, 0.008, -5.822], [3.106, 8.059, -5.832], [3.104, 4.993, -5.833], [3.106, 3.094, -5.818], [6.215, 0.012, -5.829], [6.208, 8.06, -5.836], [6.211, 4.992, -5.838], [6.216, 3.091, -5.832], [1.553, 7.475, -4.931], [1.553, 5.576, -4.931], [1.553, 2.501, -4.931], [1.553, 0.602, -4.931], [4.659, 7.475, -4.931], [4.659, 5.576, -4.931], [4.659, 2.501, -4.931], [4.659, 0.602, -4.931], [4.659, 0.014, -3.138], [4.659, 8.062, -3.138], [4.659, 4.988, -3.138], [4.659, 3.089, -3.138], [1.553, 0.014, -3.138], [1.553, 8.062, -3.138], [1.553, 4.988, -3.138], [1.553, 3.089, -3.138], [3.106, 7.475, -2.242], [3.106, 5.576, -2.242], [3.106, 2.501, -2.242], [3.106, 0.602, -2.242], [6.212, 7.475, -2.242], [6.212, 5.576, -2.242], [6.212, 2.501, -2.242], [6.212, 0.602, -2.242], [6.212, 0.014, -0.448], [6.212, 8.062, -0.448], [6.212, 4.988, -0.448], [6.212, 3.089, -0.448], [3.106, 0.014, -0.448], [3.106, 8.062, -0.448], [3.106, 4.988, -0.448], [3.106, 3.089, -0.448], [4.659, 7.475, 0.448], [4.659, 5.576, 0.448], [4.659, 2.501, 0.448], [4.659, 0.602, 0.448], [1.553, 7.475, 0.448], [1.553, 5.576, 0.448], [1.553, 2.501, 0.448], [1.553, 0.602, 0.448], [1.553, 0.014, 2.242], [1.553, 8.062, 2.242], [1.553, 4.988, 2.242], [1.553, 3.089, 2.242], [4.659, 0.014, 2.242], [4.659, 8.062, 2.242], [4.659, 4.988, 2.242], [4.659, 3.089, 2.242], [6.212, 7.475, 3.138], [6.212, 5.576, 3.138], [6.212, 2.501, 3.138], [6.212, 0.602, 3.138], [3.106, 7.475, 3.138], [3.106, 5.576, 3.138], [3.106, 2.501, 3.138], [3.106, 0.602, 3.138], [3.106, 0.014, 4.931], [3.106, 8.062, 4.931], [3.106, 4.988, 4.931], [3.106, 3.089, 4.931], [6.212, 0.014, 4.931], [6.212, 8.062, 4.931], [6.212, 4.988, 4.931], [6.212, 3.089, 4.931], [1.555, 7.473, 5.824], [1.551, 5.575, 5.832], [1.551, 2.503, 5.834], [1.554, 0.606, 5.825], [4.659, 7.473, 5.826], [4.659, 5.575, 5.835], [4.658, 2.507, 5.835], [4.661, 0.608, 5.821], [4.672, 9.971, 7.612], [1.563, 9.972, 7.624], [1.546, 4.99, 7.637], [4.656, 4.999, 7.644], [1.564, 8.071, 7.605], [4.667, 8.067, 7.61], [4.652, 3.102, 7.63], [1.544, 3.094, 7.627], [0.017, 7.47, 8.492], [3.109, 7.475, 8.504], [0.01, 0.627, 8.51], [3.123, 0.621, 8.505], [3.099, 2.515, 8.523], [3.092, 5.579, 8.53], [6.201, 2.523, 8.534], [6.215, 5.574, 8.554], [0.029, 8.097, 10.248], [6.182, 9.969, 10.3], [3.127, 8.106, 10.28], [3.214, 9.975, 10.293], [3.117, 5.005, 10.351], [3.074, 3.105, 10.328], [6.182, 3.117, 10.347], [6.157, 5.019, 10.399], [4.68, 7.473, 11.09], [1.6, 0.602, 11.106], [1.569, 7.588, 11.209], [1.555, 5.65, 11.228], [4.611, 5.658, 11.176], [1.524, 2.517, 11.197], [4.625, 2.469, 11.262], [4.702, 0.613, 11.227], [1.761, 0.138, 12.786], [1.746, 5.744, 13.019], [5.586, 7.697, 13.292], [4.265, 3.652, 13.409], [5.433, 9.994, 13.646], [4.125, 5.975, 13.627], [0.458, 1.909, 13.514], [0.298, 4.038, 13.938], [1.553, 8.056, 13.73], [2.72, 2.071, 13.939], [3.727, 8.388, 14.353], [4.388, 1.285, 15.35], [5.685, 5.549, 15.419], [1.974, 3.61, 15.482], [0.544, 9.432, 15.437], [3.311, 5.36, 15.742], [0.993, 7.142, 15.772], [2.024, 1.084, 15.877], [3.961, 8.359, 16.524], [5.713, 3.064, 15.871], [4.921, 4.644, 17.46], [1.229, 2.627, 17.484], [6.129, 8.566, 17.526], [2.484, 6.67, 17.49], [3.658, 0.554, 17.539], [3.478, 2.923, 18.071], [6.001, 0.876, 18.144], [4.787, 6.836, 18.253], [1.002, 4.93, 18.079], [2.187, 8.87, 18.21], [3.262, 5.21, 19.238], [5.894, 3.209, 19.262], [4.583, 9.131, 19.386], [0.832, 7.14, 19.389], [2.085, 1.266, 19.341], [1.94, 3.498, 19.993], [4.453, 1.544, 19.934], [3.119, 7.403, 20.025], [5.541, 5.4, 20.027], [0.624, 9.476, 19.995]]}}], "run_times": ["structure search with the learned potential PET-MAD, 3 runs (158 to 221 atoms): 888 to 1,345 s each on 16 vCPUs (AMD EPYC).", "r²SCAN relaxation in our DFT code, 2 runs (205 to 221 atoms): 267 to 297 s each on 16 vCPUs (AMD EPYC).", "r²SCAN single point in our DFT code (221 atoms): 1,360 s on 16 vCPUs (AMD EPYC).", "r²SCAN single point in our DFT code (205 atoms): 231 s on 16 vCPUs (AMD EPYC)."]}